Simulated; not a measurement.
{"material": "amorphous Hf₃₆Sc₂₆Zr₂₃Al₁₅ oxide", "nominal_atomic_percent": {"Al": 5.37, "Hf": 12.88, "O": 64.22, "Sc": 9.3, "Zr": 8.23}, "how_its_cells_were_made": "The learned potential PET-MAD-S 1.6 cooled 6 melts of about 101 atoms (starting temperature 4100 to 4500 K) at 90 to 290 K/ps, with its pressure corrected to DFT's, to 45% of their starting temperature, and then to 300 K in a few ps. VASP, in r²SCAN+rVV10 without spin, then relaxed each glass's atoms and volume at 0 K. Springs kept the hot anions from pairing. So fast a quench leaves more disorder than a real glass has, and the composition may really crystallise or unmix.", "cell": "Number 6 of 6. One cell's values scatter about the glass's.", "atoms_in_the_cell": {"Al": 5, "Hf": 13, "O": 65, "Sc": 9, "Zr": 9}, "structure": {"method": "A learned potential's quench, last relaxed in r²SCAN+rVV10 by our DFT code.", "cubic_cell_side_angstrom": 10.653, "positions_angstrom": {"Al": [[3.96, 2.26, 3.23], [10.42, 7.6, 1.27], [10.5, 0.13, 0.41], [9.14, 3.14, 0.28], [6.44, 2.24, 1.74]], "Hf": [[1.01, 1.97, 4.97], [9.93, 6.08, 9.34], [2.51, 10.03, 5.96], [2.91, 5.1, 5.23], [5.61, 0.38, 5.69], [4.69, 7.17, 0.49], [1.67, 7.34, 7.65], [9.3, 9.34, 8.82], [1.04, 4.09, 2.42], [2.24, 9.72, 2.59], [5.32, 10.1, 2.44], [0.34, 7.37, 4.36], [0.32, 1.51, 8.42]], "O": [[8.87, 4.46, 9.81], [0.88, 8.17, 2.51], [2.17, 2.67, 3.36], [7.38, 2.86, 0.42], [8.71, 8.63, 6.95], [9.28, 0.39, 7.59], [1.05, 6.15, 5.94], [10.57, 3.58, 4.2], [8.28, 3.76, 5.54], [4.88, 3.07, 1.85], [9.53, 8.96, 4.18], [2.21, 1.94, 8.96], [7.64, 1.97, 3.0], [5.97, 10.62, 7.88], [4.33, 3.77, 4.19], [1.05, 5.53, 8.57], [4.15, 0.21, 9.79], [1.6, 0.12, 0.84], [7.62, 0.23, 5.46], [0.09, 7.88, 8.68], [1.99, 3.41, 0.73], [9.48, 6.08, 4.39], [4.33, 6.22, 4.16], [1.6, 5.64, 3.54], [10.1, 2.9, 7.16], [9.78, 3.79, 1.79], [5.67, 5.68, 9.96], [3.36, 4.41, 8.88], [8.26, 7.43, 9.32], [9.76, 1.18, 4.86], [3.05, 8.8, 4.34], [6.17, 2.32, 6.18], [3.53, 5.7, 1.24], [0.99, 0.66, 6.62], [5.73, 8.66, 10.23], [5.19, 2.64, 9.18], [0.29, 10.4, 9.32], [9.84, 8.99, 0.37], [4.36, 4.37, 6.58], [4.43, 9.46, 6.4], [3.59, 1.19, 6.17], [3.54, 0.73, 2.17], [5.77, 9.29, 4.27], [0.45, 6.17, 0.46], [7.64, 2.26, 8.51], [0.84, 8.61, 6.0], [10.14, 1.86, 10.33], [6.8, 6.85, 5.28], [5.65, 7.62, 7.57], [7.31, 9.55, 2.22], [8.81, 7.11, 1.76], [1.75, 3.58, 6.05], [1.61, 0.18, 4.16], [5.95, 0.75, 0.99], [5.22, 1.08, 3.8], [3.41, 6.7, 6.55], [3.4, 7.15, 9.34], [6.59, 5.06, 7.53], [7.92, 10.23, 9.99], [6.07, 6.87, 1.92], [3.91, 8.81, 1.72], [2.55, 9.18, 7.89], [6.93, 4.78, 3.41], [9.9, 0.47, 2.03], [9.25, 5.79, 7.37]], "Sc": [[8.63, 3.62, 3.5], [7.66, 6.74, 3.35], [6.84, 4.02, 9.35], [3.73, 2.71, 7.73], [2.28, 5.17, 10.3], [7.65, 8.46, 0.51], [9.88, 9.98, 5.92], [4.97, 5.04, 2.61], [6.15, 4.19, 5.52]], "Zr": [[6.39, 0.96, 9.58], [4.65, 5.76, 8.14], [10.28, 4.62, 6.09], [8.21, 1.92, 6.59], [8.6, 0.05, 3.35], [7.59, 7.0, 7.19], [4.52, 9.24, 8.55], [4.89, 7.78, 5.27], [2.98, 1.47, 0.19]]}}, "density": {"method": "The volume that VASP's r²SCAN+rVV10 gave after the learned potential's quench.", "known_error": "It was 4% from the measured density (root mean square) in 45 oxide glasses and dense films.", "g_per_cm3": 6.48}, "thermal_conductivity": {"method": "Calculated by the harmonic theory of Allen and Feldman, in r²SCAN+rVV10 without spin, by our plane-wave PAW DFT code. That relaxed the cell's atoms again at its volume, to 0.003 eV/Å, and found its force constants by perturbation theory, at 500 eV and Γ. They were interpolated to 4×4×4 wavevectors, with the long-ranged forces of the Born charges. A mode's diffusivity sums its couplings to the others by the heat flux, and we gave that sum's delta function a Gaussian's standard deviation of 1.2 meV, which is four spacings of the lower half of the modes. The modes have Bose–Einstein statistics, and the structure is frozen at every temperature. Anharmonicity, the long free paths of sound waves, any electrons' heat and a film's interfaces are left out.", "known_error": "It usually reads low, and it failed its check on films. For about 55 bulk oxide glasses at room temperature, it gave a median 0.8 of the measured value, and 0.65 to 1.1 for eight in ten. About a quarter of those were measured as diffusivities, which we multiplied by our own heat capacities. For 19 oxide and nitride films the median was 0.8 too, but that range was 0.5 to 1.6, and it predicted the changes between one laboratory's films no better than assuming none. In–Zn and In–Ga–Zn oxides read 0.45 to 0.75, and no oxide of Hf or Zr could be checked. Other temperatures are nearly unchecked, and the cold values can be much lower still, as Si₃N₄'s was at 100 K.", "at_300_k_w_per_m_k": 0.977, "along_x_y_and_z_at_300_k_w_per_m_k": [0.989, 1.0, 0.939], "by_temperature_w_per_m_k": {"100 K": 0.436, "150 K": 0.639, "200 K": 0.791, "250 K": 0.9, "300 K": 0.977, "400 K": 1.07, "500 K": 1.13, "600 K": 1.16}}, "dielectric_response": {"method": "Perturbation theory in r²SCAN+rVV10 by our DFT code, on a shifted 2×2×2 mesh, with the ions' part from the harmonic modes at Γ. One soft mode can dominate that part in a cell.", "known_error": "These weren't themselves checked against measurements. In 356 oxide cells both constants were a median 2% above those of a method in VASP, whose static constant erred by about 25% against measured oxides. That one was 1.6 to 1.8 times too high for five of nine films with much La or Zr, and only 0.4 to 0.6 of the four highest measured constants, those of Nb₂O₅, SrTa₂O₆, LaLuO₃ and a bismuth borate.", "electronic_dielectric_constant": 4.33, "static_dielectric_constant": 20.7, "mean_born_charges_e": {"Al": 3.04, "Hf": 4.94, "O": -2.47, "Sc": 3.85, "Zr": 5.14}}, "notes_on_the_results": {"remarks": ["1 of the 6 melts showed Bragg peaks at first, and ended amorphous only when cooled again, faster."]}, "run_times": ["r²SCAN+rVV10 relaxation, perturbation theory with a field and Allen–Feldman sums in our DFT code (101 atoms): 757 s on 16 vCPUs (AMD EPYC)."]}